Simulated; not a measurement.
{"step": "Mo(C6H6)* + O* → Mo* + cyclo[CH(O)CHCHCHCHCH]*", "abbreviations": {"C6H6": "benzene, C6H6"}, "face": "Mo(111)", "about": "Part of a network of reactions for the thermal atomic layer deposition of Mo on itself. The slab was cut from the crystal at rev-vdW-DF2's lattice (a = 3.149 Å), and is 9.7 Å thick, with its lowest 50% of atoms held. In rev-vdW-DF2 its surface energy is 8% above that of the lowest face that was tried, (110). In rev-vdW-DF2's tests of this slab with Cl, CO and an adatom, a finer k-mesh than the energies' moved an energy of adsorption by up to 0.03 eV (1.5%), a wider cell (where the site was the same) by 0.010 eV (0.6%), and more held layers by 0.06 eV (3.7%), where the percentages are of those energies' mean size.", "method": "Plane-wave PAW DFT in our DFT code. rev-vdW-DF2 made the structures and vibrations, from starts that learned potentials proposed, and r²SCAN+rVV10, optB88-vdW and RPBE are single points on those structures. optB88-vdW is close kin to rev-vdW-DF2, so their agreement shows little, and RPBE has no dispersion, so it binds large fragments too weakly. A star marks what is adsorbed. Each fragment is alone in its cell on a clean face, where a film that grows is crowded and rough. Energies are electronic, with no zero-point energy unless they say so. The slab is Mo84, with its lowest 42 atoms held, in a cell of 1.20 nm² by 27.5 Å, with a dipole correction. Its k-mesh is 2×2 shifted for structures and 3×3 shifted for energies, which are extrapolated from a Gaussian smearing of 0.2 eV. Each energy had a search for lower electronic states. rev-vdW-DF2's also tested for a magnet, and the other methods have spin only where it found one. Wavenumbers are with the slab held still, so by the reduced mass the stretch of a bond to one of its atoms is too low, by up to about half where that atom is much the lighter. Reactants and products are each at their lowest found, and apart, from runs that aren't among those timed here. Atoms count as bonded within 1.22 times the sum of their covalent radii plus 0.1 Å, and hollows of different stacking aren't told apart.", "search": "The learned potential PET-MAD began 64 scans, and refined the lowest, which it also tried at 24 other places. Another learned potential climbed from 32 copies of the lowest tops. DFT tried 1 of the lowest paths, and a lower one may exist. Moves between sites and conformers are taken to be faster than the step. One calculator jumped between all these structures, which is the likely cause of any warning on its trajectory's energy.", "known_errors": ["Against 15 barriers of small molecules on Ru, Rh, Ir and NiAl, derived from measurements (three are those of functionals that match molecular beams, one of them RPBE), the mean absolute error was 0.41 eV (46% of the mean size) in rev-vdW-DF2, 0.50 (55%) in r²SCAN+rVV10, 0.35 (39%) in optB88-vdW and 0.16 (18%) in RPBE. On average rev-vdW-DF2 put the 7 from the gas 0.56 eV (77%) too low, the 5 splittings on the surface 0.29 eV (31%) too low and the 3 recombinations 0.28 eV (22%) too high. In rev-vdW-DF2, 29 differences between them of over 0.2 eV (0.87 on average) were 58% off, and 86% had the right sign. So rev-vdW-DF2 missed our pass mark (0.2 eV and 25%, with differences under 50% off and 85% right in sign). RPBE met it. Trends between faces are barely tested. No measured case had a halogen, a precursor or a large ligand, or was on Mo or a silicide.", "In all 26 whole reactions that were checked against tabulated enthalpies (of metal halides, carbonyls and RuO₄), all four methods put the way from the gaseous precursor to the film too far uphill, by a mean 1.6 to 1.9 eV a molecule (47% to 57% of the mean size). Their spread doesn't show this error, and how it's shared among the steps is unknown.", "A random 162 steps were searched again on PET-MAD alone, about three times as hard and from another seed. In rev-vdW-DF2 its top was over 0.1 eV lower (about 14% of a typical barrier) in 24, and that much higher in 11. Only 10 of the lower ones were converged saddles that lead to the products, and those were at most 0.5 eV lower.", "As a test of the program alone, VASP made r²SCAN+rVV10 single points on the same structures for 1099 steps of smaller fragments without spin. Its barriers differed from our DFT code's by a mean 0.004 eV (0.6% of their mean size), and by at most 0.03."], "outcome": "The top is a saddle that was converged on DFT's forces, with a negative curvature along its mode. DFT relaxations from its two sides gave the structures before and after it. Those could stop at 0.05 eV/Å, so either may be a shelf and no true minimum. It's the highest point of a path of several stages, not all of which DFT followed.", "top_above_the_reactants_eV": {"rev-vdW-DF2": 1.83, "r²SCAN+rVV10": 1.87, "optB88-vdW": 1.93, "RPBE": 2.33, "range": "0.50 eV, 25% of their mean size (0.10 eV without RPBE)"}, "reaction_energy_eV": {"rev-vdW-DF2": 1.6, "r²SCAN+rVV10": 1.61, "optB88-vdW": 1.65, "RPBE": 1.93, "range": "0.33 eV, 19% of their mean size (0.05 eV without RPBE)", "signs": "agree"}, "rates": {"about": "By transition-state theory, at kT/h over the highest in free energy of the top and the two sides, with no tunnelling, diffusion or count of equivalent paths. Where two fragments meet, a constant is per site, and is to be multiplied by both coverages. The adsorbate's atoms vibrate harmonically on a rigid slab, with imaginary modes and those under 50 cm⁻¹ raised to that, which understates the entropy of what is loosely bound.", "°C": [200, 300, 400], "forward": {"rev-vdW-DF2_zero_point_change_to_the_top_eV": -0.11, "rev-vdW-DF2_prefactor_over_the_top_at_300_°C_per_s": "3.6e+11", "log10_rate_constant_per_s": {"rev-vdW-DF2": [-6.8, -3.6, -1.3], "r²SCAN+rVV10": [-7.3, -4.0, -1.7], "optB88-vdW": [-7.9, -4.5, -2.1], "RPBE": [-12.1, -8.0, -5.0], "range": [5.3, 4.4, 3.7], "range_without_RPBE": [1.1, 0.9, 0.8]}}, "backward": {"rev-vdW-DF2_zero_point_change_to_the_top_eV": -0.03, "rev-vdW-DF2_prefactor_over_the_top_at_300_°C_per_s": "6.9e+12", "log10_rate_constant_per_s": {"rev-vdW-DF2": [10.7, 11.1, 11.4], "r²SCAN+rVV10": [10.3, 10.8, 11.2], "optB88-vdW": [10.2, 10.7, 11.1], "RPBE": [8.9, 9.6, 10.2], "range": [1.8, 1.5, 1.2], "range_without_RPBE": [0.5, 0.4, 0.3]}}}, "in_rev-vdW-DF2": {"apart": {"Mo(C6H6)*": "Mo to 7 Mo", "O*": "O to 4 Mo", "Mo*": "Mo to 7 Mo", "cyclo[CH(O)CHCHCHCHCH]*": "O to 2 Mo; C to 2 Mo (×3); C to 1 Mo (×2)"}, "along_the_path": {"before": {"eV_against_the_top_on_the_structures_mesh": -1.6, "parting_Mo1–C12_Å": 2.46, "forming_C6–O14_Å": 2.92, "bonded": "Mo to 7 Mo; C to 2 Mo (×3); H to 1 Mo; C to 1 Mo (×2); O to 4 Mo"}, "top": {"eV_against_the_top_on_the_structures_mesh": 0.0, "parting_Mo1–C12_Å": 2.17, "forming_C6–O14_Å": 1.69, "bonded": "Mo to 7 Mo; C to 1 Mo (×3); C to 2 Mo; H to 1 Mo; O to 4 Mo"}, "after": {"eV_against_the_top_on_the_structures_mesh": -0.02, "parting_Mo1–C12_Å": 2.19, "forming_C6–O14_Å": 1.53, "bonded": "Mo to 7 Mo; C to 1 Mo (×3); C to 2 Mo; H to 1 Mo; O to 3 Mo"}}, "at_the_top": {"bonds_to_the_slab_Å": {"Mo1–Mo(s)": [2.51, 2.59, 2.69, 2.79, 2.92, 3.02, 3.13], "C2–Mo(s)": [2.58], "C4–Mo(s)": [2.29, 2.35], "H5–Mo(s)": [2.15], "C8–Mo(s)": [2.24], "C10–Mo(s)": [2.42], "O14–Mo(s)": [2.21, 2.25, 2.27, 2.43]}, "own_bonds_Å": {"Mo1–C2": 2.55, "C2–C4": 1.5, "C4–C6": 1.5, "C6–C8": 1.48, "Mo1–C10": 2.51, "C8–C10": 1.48, "Mo1–C12": 2.17, "C2–C12": 1.44, "C10–C12": 1.45, "C6–O14": 1.69}, "bader_charge_e": -1.63, "bader_charges_e": {"Mo1": 0.23, "C2": -0.21, "C4": -0.33, "C6": 0.23, "C8": -0.21, "C10": -0.21, "C12": -0.2, "O14": -1.05}, "work_function_eV": {"clean": 4.27, "with_it": 3.78}, "d_band_centre_of_the_bonded_atoms_when_clean_eV": -0.17, "largest_move_of_a_slab_atom_Å": 0.2, "wavenumbers_cm-1": "271i 122 134 149 180 190 201 238 269 308 345 385 398 524 529 564 629 664 758 790 819 828 884 900 948 998 1052 1101 1135 1154 1206 1251 1289 1308 1353 1363 2656 2921 2933 3009 3039 3059", "structure_Å": "Mo1 0.00 0.00 0.91; C2 0.10 -2.32 1.95; H3 -0.85 -2.80 2.23; C4 1.16 -3.30 1.54; H5 0.81 -4.31 1.91; C6 2.59 -3.02 1.88; H7 3.01 -3.66 2.67; C8 2.91 -1.58 1.99; H9 3.89 -1.37 2.42; C10 1.84 -0.68 2.48; H11 2.17 0.17 3.08; C12 0.49 -1.15 2.69; H13 -0.14 -0.76 3.49; O14 3.51 -3.67 0.63; Mo(s) -0.10 0.02 -1.60; Mo(s) 0.62 -2.43 -0.58; Mo(s) 1.54 2.03 -0.70; Mo(s) -2.65 0.50 -0.69; Mo(s) 2.46 -0.38 0.16; Mo(s) -1.89 -1.89 0.10; Mo(s) -0.95 2.39 0.10; Mo(s) 1.54 -4.93 -0.02; Mo(s) 3.21 -2.83 -1.39; Mo(s) 4.07 -5.41 -0.69; Mo(s) 5.68 -3.35 0.00"}}, "run_times": ["a search for a fragment's poses with the learned potential PET-MAD (97 atoms): 901 s on 16 vCPUs (Intel Xeon).", "a search for a step's saddles with the learned potential PET-MAD (98 atoms): 3,718 s on 16 vCPUs (AMD EPYC).", "rev-vdW-DF2 search for a saddle and its ends in our DFT code, with the learned potential PET-MAD choosing the steps (98 atoms): 1,001 s on 16 vCPUs (AMD EPYC).", "rev-vdW-DF2 relaxation of a slab in our DFT code (84 atoms): 71 s on 16 vCPUs (Intel Xeon).", "rev-vdW-DF2 single point on a slab in our DFT code, with a search for lower electronic states, 3 runs (84 to 98 atoms): 73 to 649 s each on 16 vCPUs (AMD EPYC, Intel Xeon).", "r²SCAN+rVV10 single point on a slab in our DFT code, with a search for lower electronic states, 2 runs (84 to 98 atoms): 220 to 245 s each on 16 vCPUs (AMD EPYC).", "optB88-vdW single point on a slab in our DFT code, with a search for lower electronic states, 2 runs (84 to 98 atoms): 70 to 245 s each on 16 vCPUs (AMD EPYC, Intel Xeon).", "RPBE single point on a slab in our DFT code, with a search for lower electronic states, 2 runs (84 to 98 atoms): 72 to 80 s each on 16 vCPUs (AMD EPYC).", "searches for saddles and their ends with a learned potential, and not DFT (98 atoms): 33 s on one shared H100.", "rev-vdW-DF2 force constants of an adsorbate by finite differences in our DFT code, 3 runs (98 atoms): 693 to 1,232 s each on 16 vCPUs (AMD EPYC, Intel Xeon)."]}